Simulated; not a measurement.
{"formula": "BaCa2Ga2", "space_group": "C2/m", "property": "orbital make-up of the electronic states", "method": {"name": "r²SCAN, with Löwdin's projections of the states", "program": "our DFT code", "known_error": "In our tests on 61 crystals, our DFT code and VASP agreed within 0.05 eV on a centre and 1 point on a share nine times in ten, but another choice of orbitals often changes a share by 10 to 60% of itself, and typically moves a centre by 0.1 eV, or by 0.3 for an early metal's d and 0.7 for a metal's p."}, "notes": ["Our DFT code projects the states on free atoms' orbitals, made orthogonal by Löwdin's method, and our own script averages over energy, so counts and shares are approximate.", "A shell's centre is the mean energy of the middle 80% of its filled states, over all its element's atoms, and its marks are the means around their 10% and 90% points. Its count includes its share of the bonds, so a formally empty shell has one too.", "Energies are from the Fermi level, and states are counted down to −17 eV. A shell may have gaps between its marks, so its centre is a mean and needn't be a level. Weight in a distant band can pull a mark far out, and the centre too.", "Densities of states are of both spins, and are converged to about 5%, except beside narrow peaks and in dips. Those at the Fermi level are averaged over about 0.1 eV, so beside a steep edge they take in its tail.", "The rest of the states lies in shells that aren't named, such as most elements' outer s, or in no orbital, as between the atoms. Most metals' empty p shells aren't projected on, so their neighbours' counts and shares take in part of that weight.", "The empty d shells of Ba and Ca are projected on for the shares, and not for the counts.", "The d shells of Ba and Ca are wide enough to take in part of the neighbours' states, so their weight at the Fermi level can be too high.", "These states are calculated without spin–orbit coupling, which would split Ba 5p."], "caution": "The crystal's structure or ground state is in some doubt; see the notes after the results.", "structure": {"cell": {"a": 12.949, "b": 4.459, "c": 6.077, "beta": 101.65}, "sites": [["Ba", "2a", 0, 0, 0], ["Ca", "4i", 0.3425, 0, 0.413], ["Ga", "4i", 0.267, 0, 0.8931]], "relaxed_in": "r²SCAN", "starting_structure": "a calculated one from the Alexandria database"}, "values": {"filled_shells": {"Ba 5p": {"electrons_per_atom": 6.0, "centre_eV": -14.18, "lower_mark_eV": -14.3, "upper_mark_eV": -14.1}, "Ga 4s": {"electrons_per_atom": 1.4, "centre_eV": -5.86, "lower_mark_eV": -7.7, "upper_mark_eV": -2.8}, "Ga 4p": {"electrons_per_atom": 3.0, "centre_eV": -1.48, "lower_mark_eV": -5.1, "upper_mark_eV": -0.2}}, "states_at_the_fermi_level_per_eV_per_atom": 0.73, "mean_states_per_eV_per_atom_in_ranges_from_the_fermi_level": {"−1.5 to 0 eV": 0.74, "−0.3 to 0 eV": 0.96, "0 to 0.3 eV": 0.55, "0 to 1.5 eV": 0.79}, "shares_at_the_fermi_level_percent": {"Ga 4p": 40, "Ca 3d": 26, "Ba 5d": 22, "Ga 4s": 1, "the rest": 10}, "states_at_the_fermi_level_per_eV_per_atom_of_its_element": {"Ba 5d": 0.81, "Ca 3d": 0.48, "Ga 4s": 0.021, "Ga 4p": 0.73}}, "ground_state": {"method": "r²SCAN", "program": "our DFT code", "energy_above_hull_meV_per_atom": 60, "magnetic_order": "ferromagnetic", "kind_of_order_is_decided_in_this_method": false}, "notes_on_the_results": {"notes": ["Within 1.5 eV of the Fermi level the density of states, per eV and atom and averaged over about 0.1 eV, is highest (1.08) at +1.15 eV. Within 1.5 eV of the Fermi level it is lowest (0.50) at +0.20 eV.", "The remaining notes are on the crystal's structure and ground state.", "The magnetic order is undecided, since no order with opposed spins was tried. DFT often gives a metal weak moments that the real one lacks, so this one's may not be real."]}, "run_times": {"this_property": ["Our DFT code, r²SCAN single point with density of states, 6 runs (5 atoms, 2,816-point k-mesh for the density of states, spin-polarised): from 2.0 min (1,521 k-points) to 5.2 min (486 k-points) on 16 vCPUs (AMD EPYC), summing to 23 min.", "Of these, the runs added for the analysis of the shells (methods run: r²SCAN) used 3.1 vCPU-hours.", "Of these, the runs added for the analysis of the Fermi level (methods run: r²SCAN) used 2.9 vCPU-hours.", "A calculation may also rest on runs that weren't added for it."]}}